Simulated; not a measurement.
{"formula": "Ba4Ni", "space_group": "Fdd2", "property": "magnetic ground state among collinear orders", "method": {"name": "r²SCAN", "program": "dft", "known_error": "On metals of V to Ni other than oxides and halides in our tests, it told rightly whether a magnet has a net moment or is an antiferromagnet in 82 of 96, made strong magnets' net moments 14% too large on average, and gave moments to 13 of 22 that have no magnetic order. Its competing phases and elements may have used any of our builds. Put on one zero, their energies agreed within 0.13 meV per atom in nine of ten, but about one magnetic run in fifty ended in another state."}, "notes": ["The moments are spins alone, and a site's is that within a sphere whose radius is about 0.4 of its atom's shortest bond.", "Moments that are too large can reverse the polarisation's sign, as they do in iron.", "In our tests r²SCAN made most magnetic metals' net moments too large, a few by over half. A weak moment can be several times too large, and even a large one may not be real."], "caution": "Some of these results are doubtful; see the notes after them.", "values": {"magnetic_order": "ferromagnetic", "kind_of_order_is_decided_in_this_method": false, "net_moment_μB_per_formula_unit": 0.14, "magnetisation_T": 0.006, "site_moments_μB": {"Ni": 0.12}, "spin_polarisation_at_fermi_level_percent": -34, "list_of_orders": [{"order": "parallel spins", "energy_meV_per_magnetic_atom": 0}, {"order": "no moments", "energy_meV_per_magnetic_atom": 30}]}, "structure": {"cell": {"a": 14.879, "b": 15.287, "c": 9.21}, "sites": [["Ba", "16b", 0.1124, 0.0914, 0], ["Ba", "16b", 0.1111, 0.0951, 0.4767], ["Ni", "8a", 0, 0, 0.2269]], "relaxed_in": "r²SCAN", "starting_structure": "a calculated one from the Alexandria database"}, "ground_state": {"method": "r²SCAN", "program": "dft", "energy_above_hull_meV_per_atom": 31}, "notes_on_the_results": {"notes": ["By their coarse meshes of k-points, the list's energies can be several meV off.", "The polarisation is averaged over about 0.1 eV, and is negative since it favours the minority spin.", "The magnetic order is undecided, since no order with opposed spins was tried. The values are for parallel spins.", "This is the lowest state found from two collinear starts. The list's distances and energies, per Ni, are from rougher runs with fewer k-points, on the structure relaxed from parallel spins. With the two compared states relaxed and with the full k-points, the best other state lies 26 meV per Ni higher."]}}